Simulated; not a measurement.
{"formula": "Sr2Ir(OH)8", "space_group": "P2_1/c", "property": "Mössbauer parameters", "of": {"nucleus": "193Ir"}, "method": {"name": "r²SCAN", "program": "dft", "known_error": "These runs use the DFT code's usual PAW data, as the ground state did."}, "notes": ["The hyperfine field rests on the calculated magnetic order, leaves out its orbital and dipolar parts, which can be as large, and isn't given as a value. It has hardly been tested at this nucleus, and may be several times off.", "Spin–orbit coupling is left out, which can move the gradients at and beside Ir. In our tests it moved some heavy elements' by next to nothing, and Bi's in Bi₂Se₃ by over half.", "The gradients are those of the magnetic state, whose order, uneven filling of the orbitals or slight distortion can give a site a gradient or an asymmetry that the structure's symmetry forbids.", "The gradient at Ir depends on how its open d shell is filled, which spin–orbit coupling, left out here, can change. In our tests on four salts of Fe with nearly degenerate d orbitals, the splittings were mostly 1.6 to 3 times too large.", "The remaining notes are on the crystal's structure and ground state.", "The magnetic orders were compared without spin–orbit coupling, which is strong on Ir, and can change which is lowest.", "r²SCAN can choose the wrong magnetic order, or give one to a crystal that really has none."], "caution": "The crystal's structure or ground state is in some doubt; see the notes after the results.", "structure": {"cell": {"a": 5.966, "b": 11.012, "c": 5.955, "beta": 112.73}, "sites": [["Sr", "4e", 0.2768, 0.1263, 0.6065], ["Ir", "2a", 0, 0, 0], ["O", "4e", 0.0224, 0.1695, 0.8758], ["O", "4e", 0.1144, 0.5629, 0.2495], ["O", "4e", 0.3485, 0.0272, 0.2324], ["O", "4e", 0.4388, 0.7299, 0.4715], ["H", "4e", 0.1393, 0.695, 0.734], ["H", "4e", 0.2395, 0.6259, 0.3346], ["H", "4e", 0.3611, 0.7406, 0.0761], ["H", "4e", 0.411, 0.0912, 0.1607]], "relaxed_in": "r²SCAN", "starting_structure": "a measured one from the Crystallography Open Database"}, "values": {"sites": {"Ir": {"isomer_shift_mm_per_s": -1.09, "quadrupole_splitting_mm_per_s": -5.75, "Vzz_1e21_V_per_m2": -34.2, "asymmetry": 0.76, "Vzz_axis": "at 89° to its shortest bond (to O)", "contact_hyperfine_field_T": null}}}, "ground_state": {"method": "r²SCAN", "program": "dft", "energy_above_hull_meV_per_atom": 0, "magnetic_order": "ferromagnetic", "kind_of_order_is_decided_in_this_method": false}, "notes_on_the_results": {"notes": ["The parameters are for atoms at rest. Velocities are for the γ ray of 73 keV. The splitting has the sign of eQVzz, for the ground level's tabulated quadrupole moment Q of +751 mb (Stone, IAEA, INDC(NDS)-0833, 2021).", "At Ir the calculation gives a contact hyperfine field of −40.4 T, counted as positive along the crystal's net spin moment.", "By Löwdin's projections in the DFT code, Ir's d orbitals hold 7.00 electrons, and dxy + dx²−y² − (dxz + dyz)/2 − dz² is −0.61, with z along the axis of Vzz. These counts move charge from anions to cations, so they compare only between sites with like neighbours, and to about 0.03 electron. A positive imbalance makes Vzz more positive, but uneven p orbitals, which aren't counted, often outweigh it.", "The isomer shift is against Ir metal, from the density at the nucleus by a straight line that is fitted to the measured shifts of 7 sites. So few sites make the known error itself unsure, and five of them are complex ions, which we calculated in salts of our own choice.", "The remaining notes are on the crystal's structure and ground state.", "The magnetic order is undecided, since the lowest states are too close to rank with confidence.", "The gap depends on the order: in r²SCAN and on the same k-points, another state, with opposed spins and no net moment, has a gap that is 0.06 eV wider.", "Without a U, the gap in r²SCAN of a compound with moments on an open d shell can be several times too narrow.", "We don't give the band gap with spin–orbit coupling, which is in doubt."]}, "run_times": {"this_property": ["r²SCAN single point with electric field gradients (38 atoms, 120 k-points, spin-polarised): 3.3 min on 4 vCPUs (Intel Xeon).", "r²SCAN single point (38 atoms, 120 k-points, spin-polarised): 48 s on 16 vCPUs (AMD EPYC).", "Together these used 26 vCPU-minutes."]}}